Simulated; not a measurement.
{"formula": "LaRhPdIn", "space_group": "P-6m2", "property": "orbital make-up of the electronic states", "method": {"name": "r²SCAN, with Löwdin's projections of the states", "program": "our DFT code", "known_error": "In our tests on 61 crystals, our DFT code and VASP agreed within 0.05 eV on a centre and 1 point on a share nine times in ten, but another choice of orbitals often changes a share by 10 to 60% of itself, and typically moves a centre by 0.1 eV, or by 0.3 for an early metal's d and 0.7 for a metal's p."}, "notes": ["Our DFT code projects the states on free atoms' orbitals, made orthogonal by Löwdin's method, and our own script averages over energy, so counts and shares are approximate.", "A shell's centre is the mean energy of the middle 80% of its filled states, over all its element's atoms, and its marks are the means around their 10% and 90% points. Its count includes its share of the bonds, so a formally empty shell has one too.", "Energies are from the Fermi level, and states are counted down to −12 eV, or −17 for La 5d, In 5s and In 5p. A shell may have gaps between its marks, so its centre is a mean and needn't be a level. Weight in a distant band can pull a mark far out, and the centre too.", "Densities of states are of both spins, and are converged to about 5%, except beside narrow peaks and in dips. Those at the Fermi level are averaged over about 0.1 eV, so beside a steep edge they take in its tail.", "The rest of the states lies in shells that aren't named, such as most elements' outer s, or in no orbital, as between the atoms. Most metals' empty p shells aren't projected on, so their neighbours' counts and shares take in part of that weight.", "The d shell of La is wide enough to take in part of the neighbours' states, so its weight in the filled states and at the Fermi level can be too high.", "The f shell of La is empty in the free atom, so its count is mixed in from other states, and its weight in the filled states and at the Fermi level depends much on the projection.", "These states are calculated without spin–orbit coupling, which would split In 5p."], "structure": {"cell": {"a": 4.602, "c": 9.407}, "sites": [["La", "1a", 0, 0, 0], ["La", "1d", "1/3", "2/3", 0.5], ["Rh", "2g", 0, 0, 0.3184], ["Pd", "2h", "1/3", "2/3", 0.1701], ["In", "2i", "2/3", "1/3", 0.2574]], "relaxed_in": "r²SCAN", "starting_structure": "a calculated one from the Open Quantum Materials Database"}, "values": {"filled_shells": {"La 5d": {"electrons_per_atom": 2.0, "centre_eV": -2.33, "lower_mark_eV": -5.3, "upper_mark_eV": -0.3}, "La 4f": {"electrons_per_atom": 0.2, "centre_eV": -1.94, "lower_mark_eV": -3.7, "upper_mark_eV": -0.4}, "Rh 4d": {"electrons_per_atom": 8.5, "centre_eV": -1.91, "lower_mark_eV": -3.6, "upper_mark_eV": -0.9}, "Pd 4d": {"electrons_per_atom": 9.3, "centre_eV": -3.1, "lower_mark_eV": -4.0, "upper_mark_eV": -1.7}, "In 5s": {"electrons_per_atom": 1.2, "centre_eV": -6.02, "lower_mark_eV": -7.0, "upper_mark_eV": -1.7}, "In 5p": {"electrons_per_atom": 2.0, "centre_eV": -2.73, "lower_mark_eV": -6.0, "upper_mark_eV": -0.5}}, "states_at_the_fermi_level_per_eV_per_atom": 0.54, "mean_states_per_eV_per_atom_in_ranges_from_the_fermi_level": {"−1.5 to 0 eV": 0.93, "−0.3 to 0 eV": 0.57, "0 to 0.3 eV": 0.46, "0 to 1.5 eV": 0.61}, "shares_at_the_fermi_level_percent": {"La 5d": 33, "In 5p": 22, "Rh 4d": 18, "Pd 4d": 7, "La 4f": 3, "In 5s": 2, "the rest": 15}, "states_at_the_fermi_level_per_eV_per_atom_of_its_element": {"La 5d": 0.71, "La 4f": 0.056, "Rh 4d": 0.38, "Pd 4d": 0.16, "In 5s": 0.045, "In 5p": 0.47}}, "ground_state": {"method": "r²SCAN", "program": "our DFT code", "energy_above_hull_meV_per_atom": 34, "magnetic_order": "none"}, "notes_on_the_results": {"notes": ["Within 1.5 eV of the Fermi level the density of states, per eV and atom and averaged over about 0.1 eV, is highest (2.25) at −1.35 eV. It stays above half of that from −1.68 to −1.18 eV, which reaches beyond those 1.5 eV. Within 1.5 eV of the Fermi level it is lowest (0.45) at +0.15 eV."]}, "run_times": {"this_property": ["Our DFT code, r²SCAN single point with density of states (8 atoms, 324 k-points, 2,023-point k-mesh for the density of states): 92 s on 4 vCPUs (Intel Xeon)."]}}